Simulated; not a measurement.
{"formula": "C10H4O2S4", "space_group": "P-1", "property": "electric field gradients and quadrupole couplings", "method": {"name": "r²SCAN+rVV10", "program": "dft", "known_error": "In our tests on 74 crystals, 83 quadrupole couplings of various elements lay typically 10% from the measured ones, and within 25% four times in five, though small ones can be far off."}, "notes": ["The gradients are for atoms at rest. Vzz is the tensor's principal value of largest size. A coupling is the size of eQVzz/h, for the isotope's tabulated quadrupole moment Q (Stone, IAEA, INDC(NDS)-0833, 2021). A site's number counts its element's sites in the structure's order.", "Our tests had no ²H. Where water or a CH₃, NH₃ or NH₄ group turns, a measured coupling is an average, and can be far smaller."], "caution": "The crystal's structure or ground state is in some doubt; see the notes after the results.", "structure": {"cell": {"a": 7.101, "b": 8.164, "c": 9.364, "alpha": 82.61, "beta": 79.94, "gamma": 70.72}, "sites": [["C", "2i", 0.2224, 0.4179, 0.3132], ["C", "2i", 0.2252, 0.2855, 0.2321], ["C", "2i", 0.2352, 0.5755, 0.2434], ["C", "2i", 0.2372, 0.311, 0.0816], ["C", "2i", 0.2457, 0.6027, 0.0928], ["C", "2i", 0.2454, 0.4703, 0.0116], ["C", "2i", 0.2558, 0.7714, 0.0201], ["C", "2i", 0.2527, 0.8022, 0.8604], ["C", "2i", 0.2569, 0.4982, 0.8522], ["C", "2i", 0.2653, 0.6693, 0.7803], ["H", "2i", 0.2123, 0.3972, 0.4307], ["H", "2i", 0.2184, 0.1609, 0.285], ["H", "2i", 0.2381, 0.6799, 0.3029], ["H", "2i", 0.2411, 0.2076, 0.0184], ["O", "2i", 0.266, 0.8869, 0.0871], ["O", "2i", 0.2585, 0.3858, 0.7765], ["S", "2i", 0.1459, 0.0642, 0.6114], ["S", "2i", 0.2487, 0.0168, 0.8078], ["S", "2i", 0.279, 0.6587, 0.593], ["S", "2i", 0.3645, 0.8681, 0.4991]], "relaxed_in": "r²SCAN+rVV10", "starting_structure": "a measured one from the Crystallography Open Database"}, "values": {"sites": {"C1": {"Vzz_1e21_V_per_m2": 3.51, "asymmetry": 0.03}, "C2": {"Vzz_1e21_V_per_m2": 3.53, "asymmetry": 0.02}, "C3": {"Vzz_1e21_V_per_m2": 3.47, "asymmetry": 0.1}, "C4": {"Vzz_1e21_V_per_m2": 3.63, "asymmetry": 0.17}, "C5": {"Vzz_1e21_V_per_m2": 2.46, "asymmetry": 0.43}, "C6": {"Vzz_1e21_V_per_m2": 2.43, "asymmetry": 0.47}, "C7": {"Vzz_1e21_V_per_m2": 4.21, "asymmetry": 0.17}, "C8": {"Vzz_1e21_V_per_m2": -1.78, "asymmetry": 0.45}, "C9": {"Vzz_1e21_V_per_m2": 4.23, "asymmetry": 0.18}, "C10": {"Vzz_1e21_V_per_m2": -1.92, "asymmetry": 0.19}, "H1": {"Vzz_1e21_V_per_m2": 2.81, "asymmetry": 0.05, "isotope": "2H", "quadrupole_coupling_size_MHz": 0.195, "highest_NQR_line_MHz": 0.148}, "H2": {"Vzz_1e21_V_per_m2": 2.84, "asymmetry": 0.05, "isotope": "2H", "quadrupole_coupling_size_MHz": 0.196, "highest_NQR_line_MHz": 0.149}, "H3": {"Vzz_1e21_V_per_m2": 2.83, "asymmetry": 0.04, "isotope": "2H", "quadrupole_coupling_size_MHz": 0.196, "highest_NQR_line_MHz": 0.149}, "H4": {"Vzz_1e21_V_per_m2": 2.83, "asymmetry": 0.03, "isotope": "2H", "quadrupole_coupling_size_MHz": 0.195, "highest_NQR_line_MHz": 0.148}, "O1": {"Vzz_1e21_V_per_m2": -17.0, "asymmetry": 0.25, "Vzz_axis": "at 90° to its shortest bond (to C)", "isotope": "17O", "quadrupole_coupling_size_MHz": 10.5, "highest_NQR_line_MHz": 3.13}, "O2": {"Vzz_1e21_V_per_m2": -17.0, "asymmetry": 0.25, "Vzz_axis": "at 89° to its shortest bond (to C)", "isotope": "17O", "quadrupole_coupling_size_MHz": 10.5, "highest_NQR_line_MHz": 3.13}, "S1": {"Vzz_1e21_V_per_m2": -30.3, "asymmetry": 0.37, "isotope": "33S", "quadrupole_coupling_size_MHz": 50.8, "highest_NQR_line_MHz": 26.0}, "S2": {"Vzz_1e21_V_per_m2": -23.0, "asymmetry": 0.73, "isotope": "33S", "quadrupole_coupling_size_MHz": 38.7, "highest_NQR_line_MHz": 21.0}, "S3": {"Vzz_1e21_V_per_m2": -22.5, "asymmetry": 0.77, "isotope": "33S", "quadrupole_coupling_size_MHz": 37.8, "highest_NQR_line_MHz": 20.7}, "S4": {"Vzz_1e21_V_per_m2": -29.9, "asymmetry": 0.39, "isotope": "33S", "quadrupole_coupling_size_MHz": 50.1, "highest_NQR_line_MHz": 25.7}}}, "ground_state": {"method": "r²SCAN+rVV10", "program": "dft", "energy_above_hull_meV_per_atom": 259, "magnetic_order": "none"}, "notes_on_the_results": {"notes": ["By Löwdin's projections, O1's p orbital along the axis of Vzz holds 1.83 electrons, and the two across it 1.43 each on average; O2's p orbital along the axis of Vzz holds 1.83 electrons, and the two across it 1.44 each on average. These counts move charge from anions to cations, so they compare only between sites with like neighbours, and to about 0.03 electron. In our tests such counts followed large changes of a gradient, but not always those of about 10%.", "The remaining notes are on the crystal's structure and ground state.", "In our tests on crystals of molecules, so narrow a gap in r²SCAN+rVV10 was typically 25 to 40% narrower than HSE06's, which may itself be too narrow."]}, "run_times": {"this_property": ["r²SCAN+rVV10 single point with electric field gradients (40 atoms, 90 k-points): 28 s on 16 vCPUs (Intel Xeon).", "r²SCAN+rVV10 single point (40 atoms, 90 k-points): 51 s on 16 vCPUs (Intel Xeon).", "Together these used 21 vCPU-minutes."]}}